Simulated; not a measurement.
{"formula": "MgHgSe2", "space_group": "P2_1/m", "property": "spin–orbit splittings at the band edges", "method": {"name": "r²SCAN with spin–orbit coupling", "program": "dft", "known_error": "In our tests on 11 semiconductors with no atom heavier than tellurium, r²SCAN's split-off energies were typically 5% under the measured ones (in Carrier and Wei, arXiv:cond-mat/0403409), while its gaps are usually too narrow, and its spin splittings have had only one test against measurement (Sakano et al., arXiv:1205.3005)."}, "notes": ["The bands, and so the gap, were made self-consistent with spin–orbit coupling, with no atom moved.", "The crystal has an inversion, which with time reversal keeps every level twofold, so no band's spins are split.", "The remaining notes are on the crystal's structure and ground state.", "Without spin–orbit coupling, a narrow gap in r²SCAN+rVV10 of a compound of Sb, Te, Hg or Tl can be too wide as well as too narrow."], "caution": "The crystal's structure or ground state is in some doubt; see the notes after the results.", "values": {"r²SCAN_gap_without_the_coupling_eV": 1.0, "r²SCAN_gap_with_the_coupling_eV": 0.98, "valence_top_at": "Γ", "conduction_bottom_at": "Γ", "valence_spin_splitting_meV": 0, "valence_spin_splitting_coefficient_α_eV_Å": 0, "conduction_spin_splitting_meV": 0, "conduction_spin_splitting_coefficient_α_eV_Å": 0}, "structure": {"cell": {"a": 4.024, "b": 6.781, "c": 7.113, "beta": 91.62}, "sites": [["Mg", "2a", 0, 0, 0], ["Hg", "2e", 0.3893, 0.25, 0.4735], ["Se", "2e", 0.5055, 0.25, 0.1281], ["Se", "2e", 0.9332, 0.25, 0.709]], "relaxed_in": "r²SCAN+rVV10", "starting_structure": "a calculated one from the Alexandria database"}, "ground_state": {"method": "r²SCAN+rVV10", "program": "dft", "energy_above_hull_meV_per_atom": 52, "magnetic_order": "none"}, "notes_on_the_results": {"notes": ["Without the coupling, neither edge is a threefold level that lies clear of the other bands, so no split-off energy is given.", "The remaining notes are on the crystal's structure and ground state.", "Another structure of this formula, one from Alexandria in space group Pmn2_1, lies 18 meV per atom below the crystal."]}, "run_times": {"this_property": ["r²SCAN single point, 2 runs (8 atoms): 7 s (54 k-points) and 16 s (192 k-points) on 4 vCPUs (AMD EPYC).", "r²SCAN single point with band energies (8 atoms, 128 k-points, bands at 198 k-points): 12 s on 16 vCPUs (AMD EPYC).", "r²SCAN single point with band energies (8 atoms, 128 k-points, bands at 5 k-points): 11 s on 4 vCPUs (AMD EPYC).", "r²SCAN+SOC single point with band energies (8 atoms, 84 k-points, with a search for the band edges over many further k-points): 14 s on 16 vCPUs (AMD EPYC).", "Together these used 9.2 vCPU-minutes."]}}